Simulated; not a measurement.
{"material": "amorphous As₃₇Ag₅S₅₈", "nominal_atomic_percent": {"Ag": 5.0, "As": 37.0, "S": 58.0}, "how_its_cells_were_made": "The learned potential PET-MAD-S 1.6 cooled 6 melts of about 100 atoms (starting temperature 1100 to 1400 K) at 12 to 15 K/ps, under 1 GPa and with its pressure corrected to DFT's, to 45% of their starting temperature, and then to 300 K in a few ps. VASP, in r²SCAN+rVV10 without spin, then relaxed each glass's atoms and volume at 0 K. The melts were cooled under a load, which was chosen to bring six trial glasses near their measured densities. So fast a quench leaves more disorder than a real glass has, and the composition may really crystallise or unmix.", "cell": "Number 1 of 6. One cell's values scatter about the glass's.", "atoms_in_the_cell": {"Ag": 5, "As": 37, "S": 58}, "structure": {"method": "A learned potential's quench, last relaxed in r²SCAN+rVV10 by our DFT code.", "cubic_cell_side_angstrom": 13.515, "positions_angstrom": {"Ag": [[0.43, 3.17, 7.93], [8.23, 7.39, 5.29], [11.87, 13.33, 8.14], [3.03, 6.36, 6.72], [9.26, 7.57, 12.34]], "As": [[1.83, 2.19, 3.51], [7.86, 12.98, 3.37], [8.57, 3.48, 6.17], [9.19, 12.9, 0.3], [4.55, 0.27, 8.87], [9.41, 12.22, 6.58], [1.25, 6.96, 13.23], [5.91, 7.19, 9.6], [13.27, 7.43, 8.27], [6.47, 9.52, 3.56], [0.73, 8.77, 5.7], [12.52, 9.34, 9.89], [0.54, 1.45, 12.71], [7.3, 6.41, 1.94], [3.92, 11.48, 3.29], [5.9, 12.45, 12.68], [6.25, 10.79, 9.45], [12.05, 9.37, 0.6], [7.23, 2.06, 11.91], [1.27, 11.11, 8.49], [9.8, 4.55, 10.88], [11.33, 4.52, 0.7], [11.46, 3.98, 4.16], [12.37, 0.63, 5.16], [4.15, 3.32, 12.11], [7.72, 3.09, 2.99], [4.02, 7.81, 1.27], [3.68, 2.69, 6.41], [11.5, 8.81, 4.08], [7.66, 6.67, 7.78], [0.86, 11.0, 4.47], [5.96, 12.84, 6.12], [11.49, 1.54, 12.49], [2.49, 5.94, 10.38], [0.97, 5.47, 2.93], [9.69, 7.28, 9.16], [3.01, 13.31, 0.85]], "S": [[4.77, 10.08, 4.94], [12.57, 10.73, 8.01], [7.37, 11.13, 6.72], [0.34, 0.2, 6.68], [2.26, 3.79, 10.94], [7.78, 4.45, 8.06], [6.32, 0.98, 7.65], [2.9, 1.97, 1.49], [9.61, 5.15, 4.97], [6.65, 1.15, 2.42], [0.89, 12.97, 0.15], [5.25, 10.42, 1.78], [9.48, 13.3, 8.46], [10.72, 2.33, 0.95], [12.71, 1.83, 9.61], [12.83, 5.74, 4.47], [0.38, 5.54, 9.44], [0.04, 4.21, 1.21], [9.49, 9.5, 8.67], [0.02, 0.84, 3.19], [0.99, 7.51, 1.9], [6.31, 4.33, 1.72], [11.18, 12.81, 12.84], [1.05, 10.03, 10.51], [6.08, 7.2, 3.78], [4.29, 5.77, 8.73], [6.23, 7.68, 0.42], [11.84, 4.44, 12.01], [5.48, 10.5, 11.62], [9.92, 13.02, 2.44], [10.25, 9.79, 12.61], [4.13, 12.15, 7.33], [6.67, 3.61, 4.95], [8.54, 0.48, 5.26], [5.15, 9.02, 8.54], [7.2, 13.41, 11.1], [10.82, 8.09, 1.92], [2.23, 7.5, 4.72], [3.59, 5.57, 0.68], [3.93, 0.07, 12.3], [1.95, 4.05, 6.21], [8.76, 10.6, 0.23], [2.21, 9.39, 7.32], [8.42, 5.33, 12.38], [5.71, 3.02, 10.48], [11.94, 2.79, 6.0], [11.23, 6.7, 7.6], [2.92, 1.75, 8.33], [12.76, 7.91, 12.49], [8.2, 9.84, 10.24], [9.59, 9.4, 4.91], [12.29, 10.95, 3.65], [4.71, 5.49, 12.44], [0.55, 0.66, 10.55], [9.09, 2.35, 10.68], [3.14, 1.0, 4.88], [2.04, 10.43, 2.63], [2.89, 8.62, 12.98]]}}, "density": {"method": "The volume that VASP's r²SCAN+rVV10 gave after the learned potential's quench.", "known_error": "It was about 4% under the measured density in 32 chalcogenide glasses and films.", "g_per_cm3": 3.48}, "thermal_conductivity": {"method": "Calculated by the harmonic theory of Allen and Feldman, in r²SCAN+rVV10 without spin, by our plane-wave PAW DFT code. That relaxed the cell's atoms again at its volume, to 0.003 eV/Å, and found its force constants by perturbation theory, at 420 eV and Γ. They were interpolated to 4×4×4 wavevectors. The long-ranged forces of the Born charges are left out in this cell, where the filled and empty levels at that k-point, which may be a defect's, lie within 0.5 eV, and the levels there are smeared by 0.05 eV. A mode's diffusivity sums its couplings to the others by the heat flux, and we gave that sum's delta function a Gaussian's standard deviation of 0.53 meV, which is four spacings of the lower half of the modes. The modes have Bose–Einstein statistics, and the structure is frozen at every temperature. Anharmonicity, the long free paths of sound waves, any electrons' heat and a film's interfaces are left out.", "known_error": "It usually reads low, and it failed its check on changes. For about 35 chalcogenide glasses and films at room temperature, it gave a median of about 0.75 of the measured value, and 0.6 to 1.15 for eight in ten. Most bulk selenides read about 0.7, as did Ge₂Sb₂Te₅, the best-measured film, while one laboratory's films and two Te-rich glasses mostly read high. It followed the changes among bulk Ge–Ga–Se glasses, but among like tellurides it did worse than assuming none. Other temperatures are unchecked, and many such glasses soften or crystallise below 600 K.", "at_300_k_w_per_m_k": 0.219, "along_x_y_and_z_at_300_k_w_per_m_k": [0.235, 0.222, 0.199], "by_temperature_w_per_m_k": {"100 K": 0.184, "150 K": 0.202, "200 K": 0.211, "250 K": 0.216, "300 K": 0.219, "400 K": 0.222, "500 K": 0.224, "600 K": 0.225}}, "run_times": ["r²SCAN+rVV10 relaxation, perturbation theory and Allen–Feldman sums in our DFT code (100 atoms): 2,221 s on 16 vCPUs (AMD EPYC)."]}